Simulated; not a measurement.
{"formula": "Cs2Ni3S4", "space_group": "P6_3/mmc", "property": "point defect", "of": {"defect": "Pm on Ni's site"}, "method": {"name": "r²SCAN+rVV10 supercell at one k-point, searched from several starting structures in PBEsol, corrected for its size, and set against HSE06's band edges, with the 4f electrons of Pm held in the core, as many as Pm³⁺ has", "program": "VASP 6.6.1, with our DFT code for the band edges and the permittivity, our DFT code for the search for higher spins, and pydefect 0.10.1 for the correction", "known_error": "This sort of defect wasn't checked systematically, but donors' levels deeper than 0.1 eV were 0.4 eV from measured ones on average, and anion vacancies' 0.6 eV; any level at which the 4f shell of Pm gains or loses an electron is missing, and so is any charge that needs one; formation energies were 0.5 eV off for Schottky and Frenkel pairs, nearly all in halides, and a like calculation of neutral oxygen vacancies was 0.8 eV off."}, "notes": ["Charges from +1 to −1 were calculated, in a supercell of 54 atoms whose images lie 10.1 Å apart. There, at one mean-value k-point, away from Γ, VASP relaxed eleven defect structures with PBEsol, and then, with r²SCAN+rVV10, the best at each charge that the defect held. A relaxation stops, often at its first step in the second functional, once it is predicted to gain under 4 meV more in the first or 8 meV in the second, and that gain is counted. One that runs out of steps may have up to 50 meV left. The size correction (after Kumagai and Oba) uses a static permittivity of 6.4 to 8.9 by axis.", "The 4f electrons of Pm are held in the core, so any band edge, level or trapping that they would bring is left out.", "The remaining notes are on the crystal's structure and ground state.", "The gap in r²SCAN+rVV10 is typically 20 to 30% too narrow, by our tests."], "caution": "Some of these results are doubtful; see the notes after them.", "values": {"host_band_gap_eV": 2.38, "stable_charges": [1, 0, -1], "transition_levels": [{"charges": "+1/0", "above_valence_band_eV": 1.41, "below_conduction_band_eV": 0.97}, {"charges": "0/-1", "above_valence_band_eV": 2.16, "below_conduction_band_eV": 0.22}], "formation_energy_with_fermi_level_at_valence_band_top_eV": {"+1": 2.13, "0": 3.54, "-1": 5.7}, "formation_energy_with_fermi_level_in_mid_gap_eV": 3.32, "growth_for_these_energies": {"favours_the_defect": "most", "chemical_potentials_from_elements_at_0_K_eV": {"Pm": -4.51, "Ni": 0.0}, "in_equilibrium_with": ["elemental Ni", "solid CsPmS₂ (structure by analogy)"]}, "unpaired_electrons_outside_4f_shells": {"+1": 0, "0": 1, "-1": 2}, "capture_of_a_carrier": {"charge_before": 0, "captures": "hole", "zero_phonon_line_eV": 1.4, "relaxation_energy_eV": 0.36, "mean_phonon_energy_meV": 28, "huang_rhys_factor": null, "classical_barrier_to_nonradiative_capture_eV": null, "emission_peak_if_radiative_eV": 1.05, "emission_width_at_300_K_eV": 0.33}}, "structure": {"cell": {"a": 5.81, "c": 14.951}, "sites": [["Cs", "4f", "1/3", "2/3", 0.0877], ["Ni", "6h", 0.8337, 0.6674, 0.25], ["S", "4e", 0, 0, 0.1548], ["S", "4f", "1/3", "2/3", 0.6548]], "relaxed_in": "r²SCAN+rVV10", "starting_structure": "a calculated one from the Materials Project"}, "ground_state": {"method": "r²SCAN+rVV10", "program": "our DFT code", "energy_above_hull_meV_per_atom": 0, "magnetic_order": "none"}, "notes_on_the_results": {"notes": ["Aligned by the mean electrostatic potential, HSE06's valence-band top lies 0.76 eV below r²SCAN+rVV10's, and its conduction-band bottom 0.53 eV above r²SCAN+rVV10's, whose gap is 1.09 eV with the supercell's settings. Unless it is said below, a deep level stays put while those edges move, so its depth changes by that edge's shift.", "At a charge of +1, it has 4 S at 2.66 Å and 2 Ni at 2.78 Å, where Ni had 4 S at 2.20 Å and 2 Ni at 2.91 Å, and lies 0.8 Å off the site. At a charge of 0, with one unpaired electron and 73% of the atoms' spin on one Ni, it has 4 S at 2.62 to 2.70 Å and 2 Ni at 2.71 to 2.88 Å, where Ni had 4 S at 2.20 Å and 2 Ni at 2.91 Å, and lies 0.7 Å off the site. At a charge of −1, with two unpaired electrons and 74% of the atoms' spin on two Ni, it has 4 S at 2.65 Å and 2 Ni at 2.75 to 2.84 Å, where Ni had 4 S at 2.20 Å and 2 Ni at 2.91 Å, and lies 0.7 Å off the site.", "Where a closed shell's last filled and first empty orbitals lay close in energy and were at least partly localised, our DFT code relaxed it in r²SCAN+rVV10 both without spin and as a triplet. For the charge of −1, where they lay 0.02 eV apart, the triplet was then relaxed in VASP too, and there it lies 0.15 eV lower than the closed shell, and so takes its place. The same test on that triplet gave a quintet, which lies 0.49 eV higher than the triplet. No state with opposed spins and no net moment was sought.", "At a charge of 0 the defect can capture a hole from the valence-band top, which frees 1.40 eV. The atoms then move, by 3.9 amu^½ Å in mass-weighted distance, and give 0.36 eV to phonons, so the emission peaks at 1.05 eV. By the forces that set off that motion, the phonons' mean energy is 28 meV. That makes the band 0.23 eV wide at half its height in the cold, and 0.33 eV at 300 K. The classical barrier to capture and the Huang–Rhys factor are too sensitive to the small forces that were left on the initial structure to be given. Any error in HSE06's gap passes into these energies. Stiff modes rule the phonons' mean energy, so a Huang–Rhys factor made from it would be a lower bound. This isn't the light of a transition within Pm's own d or f shells, which wasn't calculated. In our tests in GaN, this method's emission peaks were 0.15 to 0.9 eV too low.", "The supercell's shape and volume were held, and the strain around this Pm reaches its images, so the formation energies may be too high or too low.", "The level (0/−1) lies inside r²SCAN's own conduction band, and would leave the gap if it moved with that edge to HSE06's. Each charge's spin was chosen at a k-point that splits degenerate levels, and in PBEsol unless another came close there or a triplet was run as above, so a higher one may be the true one. Only the nearest neighbours are listed, so longer bonds may be left out.", "Another form of this crystal is 3 meV per atom lower, so this one may be unstable to a distortion that this supercell can't hold."]}, "run_times": {"this_property": ["Our DFT code, r²SCAN single point, 2 runs (18 atoms): 14 s (32 k-points) and 19 s (147 k-points) on 4 vCPUs (AMD EPYC).", "Our DFT code, r²SCAN single point with band energies, 3 runs (18 atoms, 32 k-points): from 10 s (bands at 33 k-points) to 11 s (bands at 42 k-points) on 16 vCPUs (AMD EPYC), summing to 31 s.", "Our DFT code, HSE06 single point with band energies (18 atoms, 50 k-points, bands at 3 k-points): 3.4 min on 16 vCPUs (AMD EPYC).", "Our DFT code, r²SCAN single point with band energies (18 atoms, 50 k-points, bands at 4 k-points): 12 s on 4 vCPUs (AMD EPYC).", "Our DFT code, r²SCAN DFPT Γ-point phonons, permittivity and Born charges with their ground state (18 atoms, 81 k-points, further k-points of its own for the field's response): 85 s on 16 vCPUs (AMD EPYC).", "pydefect, finite-size charge corrections, 15 runs: 2 to 3 s each on 4 vCPUs (AMD EPYC), summing to 38 s.", "Our DFT code, r²SCAN+rVV10 relaxation of a supercell's atoms, to compare its spins, 4 runs (54 atoms, 1 k-point): from 3.3 min (2 steps) to 15 min (spin-polarised, 1 step) on 4 vCPUs (Intel Xeon), summing to 46 min.", "Its runs, timed or not, include those on the perfect crystal, and any on an element, but not those behind its hull of competing phases."]}}